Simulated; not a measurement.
{"formula": "SrAu2Bi4", "space_group": "Cmmm", "property": "orbital make-up of the electronic states", "method": {"name": "r²SCAN+rVV10, with Löwdin's projections of the states", "program": "our DFT code", "known_error": "In our tests on 61 crystals, our DFT code and VASP agreed within 0.05 eV on a centre and 1 point on a share nine times in ten, but another choice of orbitals often changes a share by 10 to 60% of itself, and typically moves a centre by 0.1 eV, or by 0.3 for an early metal's d and 0.7 for a metal's p."}, "notes": ["Our DFT code projects the states on free atoms' orbitals, made orthogonal by Löwdin's method, and our own script averages over energy, so counts and shares are approximate.", "A shell's centre is the mean energy of the middle 80% of its filled states, over all its element's atoms, and its marks are the means around their 10% and 90% points. Its count includes its share of the bonds, so a formally empty shell has one too.", "Energies are from the Fermi level, and states are counted down to −12 eV, or −17 for Bi 6s and Bi 6p. A shell may have gaps between its marks, so its centre is a mean and needn't be a level. Weight in a distant band can pull a mark far out, and the centre too.", "Densities of states are of both spins, and are converged to about 5%, except beside narrow peaks and in dips. Those at the Fermi level are averaged over about 0.1 eV, so beside a steep edge they take in its tail.", "The rest of the states lies in shells that aren't named, such as most elements' outer s, or in no orbital, as between the atoms. Most metals' empty p shells aren't projected on, so their neighbours' counts and shares take in part of that weight.", "The empty d shell of Sr is projected on for the shares, and not for the counts.", "The d shell of Sr is wide enough to take in part of the neighbours' states, so its weight at the Fermi level can be too high.", "These states are calculated without spin–orbit coupling, which would split Au 5d and Bi 6p."], "values": {"filled_shells": {"Au 5d": {"electrons_per_atom": 9.7, "centre_eV": -4.54, "lower_mark_eV": -5.5, "upper_mark_eV": -3.1}, "Bi 6s": {"electrons_per_atom": 1.9, "centre_eV": -10.83, "lower_mark_eV": -12.6, "upper_mark_eV": -5.2}, "Bi 6p": {"electrons_per_atom": 3.3, "centre_eV": -2.75, "lower_mark_eV": -6.9, "upper_mark_eV": -0.5}}, "states_at_the_fermi_level_per_eV_per_atom": 0.37, "mean_states_per_eV_per_atom_in_ranges_from_the_fermi_level": {"−1.5 to 0 eV": 0.57, "−0.3 to 0 eV": 0.48, "0 to 0.3 eV": 0.43, "0 to 1.5 eV": 0.41}, "shares_at_the_fermi_level_percent": {"Bi 6p": 66, "Sr 4d": 13, "Au 5d": 7, "Bi 6s": 3, "the rest": 11}, "states_at_the_fermi_level_per_eV_per_atom_of_its_element": {"Sr 4d": 0.35, "Au 5d": 0.087, "Bi 6s": 0.021, "Bi 6p": 0.43}}, "structure": {"cell": {"a": 4.632, "b": 18.888, "c": 4.627}, "sites": [["Sr", "2a", 0, 0, 0], ["Au", "4j", 0, 0.4295, 0.5], ["Bi", "4i", 0, 0.3333, 0], ["Bi", "4j", 0, 0.1653, 0.5]], "relaxed_in": "r²SCAN+rVV10", "starting_structure": "a calculated one from the Alexandria database"}, "ground_state": {"method": "r²SCAN+rVV10", "program": "our DFT code", "energy_above_hull_meV_per_atom": 84, "magnetic_order": "none"}, "notes_on_the_results": {"notes": ["Within 1.5 eV of the Fermi level the density of states, per eV and atom and averaged over about 0.1 eV, is highest (0.65) at −1.00 eV. Within 1.5 eV of the Fermi level it is lowest (0.31) at +0.50 eV."]}, "run_times": {"this_property": ["Our DFT code, r²SCAN+rVV10 single point with density of states, 2 runs (7 atoms, 8×8×8 k-mesh, 3,150-point k-mesh for the density of states): 37 to 40 s each on 16 vCPUs (AMD EPYC).", "Of these, the runs added for the analysis of the shells (methods run: r²SCAN+rVV10) used 11 vCPU-minutes.", "Of these, the runs added for the analysis of the Fermi level (methods run: r²SCAN+rVV10) used 9.9 vCPU-minutes.", "A calculation may also rest on runs that weren't added for it."]}}